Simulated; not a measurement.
{"formula": "BaMnMo2O8", "space_group": "R-3", "property": "orbital make-up of the electronic states", "method": {"name": "r²SCAN+U (U = 1.7 eV on Mn and 2.7 eV on Mo), with Löwdin's projections of the states", "program": "our DFT code", "known_error": "In our tests on eleven compounds of Cr to Ni, VASP's U, which acts on other orbitals than our DFT code's, gave the d states 1 to 9 points more of the valence edge, in one made the lowest empty state another band's, and moved the d states' centre up by up to 0.4 eV and the anion's p down by up to 0.6 in the five where those were compared, while another choice of orbitals often changes a share by 10 to 60% of itself."}, "notes": ["Our DFT code projects the states on free atoms' orbitals, made orthogonal by Löwdin's method, and our own script averages over energy, so counts and shares are approximate.", "A shell's centre is the mean energy of the middle 80% of its filled states, over all its element's atoms, and its marks are the means around their 10% and 90% points. Its count includes its share of the bonds, so a formally empty shell has one too.", "What a shell has below the lowest energy that is counted, as in the 2s bands of N, O and F, is left out, so its count can be short.", "Energies are from the valence-band top, and states are counted down to −12 eV, or −17 for Ba 5p. A shell may have gaps between its marks, so its centre is a mean and needn't be a level. Weight in a distant band can pull a mark far out, and the centre too.", "The U lowers the filled states of the shell that it acts on and raises the empty ones, so these figures depend on its size.", "The shares of the highest filled and the lowest empty state are means over any states that are degenerate with them. Those within 0.3 eV can differ, since a flatter band nearby can outweigh that state.", "The rest of the states lies in shells that aren't named, such as most elements' outer s, or in no orbital, as between the atoms. Most metals' empty p shells aren't projected on, so their neighbours' counts and shares take in part of that weight.", "The empty d shell of Ba is projected on for the shares, and not for the counts.", "The d shell of Ba is wide enough to take in part of the neighbours' states, so its weight in the filled states can be too high.", "These states are calculated without spin–orbit coupling, which would split Ba 5p.", "The remaining notes are on the crystal's structure and ground state.", "In our tests on oxides of divalent Mn or Ni, the gap in r²SCAN with a U was mostly too narrow, by up to 1.8 eV.", "r²SCAN+U can choose the wrong magnetic order, or give one to a crystal that really has none."], "values": {"filled_shells": {"Ba 5p": {"electrons_per_atom": 5.9, "centre_eV": -12.13, "lower_mark_eV": -12.2, "upper_mark_eV": -11.9}, "Mn 3d": {"electrons_per_atom": 5.1, "centre_eV": -2.06, "lower_mark_eV": -4.8, "upper_mark_eV": -0.1}, "Mo 4d": {"electrons_per_atom": 3.4, "centre_eV": -5.04, "lower_mark_eV": -5.7, "upper_mark_eV": -3.7}, "O 2p": {"electrons_per_atom": 4.8, "centre_eV": -3.4, "lower_mark_eV": -5.4, "upper_mark_eV": -1.9}}, "shares_within_0.3_eV_of_the_valence_band_top_percent": {"Mn 3d": 54, "O 2p": 36, "Mo 4d": 5, "Ba 5d": 1, "the rest": 5}, "shares_within_0.3_eV_of_the_conduction_band_bottom_percent": {"Mo 4d": 56, "O 2p": 33, "Ba 5d": 3, "Mn 3d": 2, "the rest": 5}, "shares_of_the_highest_filled_state_percent": {"Mn 3d": 54, "O 2p": 38, "Mo 4d": 3, "the rest": 5}, "shares_of_the_lowest_empty_state_percent": {"Mo 4d": 56, "O 2p": 30, "Mn 3d": 6, "Ba 5d": 2, "the rest": 5}}, "structure": {"cell": {"a": 5.277, "c": 22.092}, "sites": [["Ba", "3a", 0, 0, 0], ["Mn", "3b", 0, 0, 0.5], ["Mo", "6c", 0, 0, 0.243], ["O", "6c", 0, 0, 0.3227], ["O", "18f", 0.0015, 0.3263, 0.2228]], "relaxed_in": "r²SCAN+U (U = 1.7 eV on Mn and 2.7 eV on Mo)", "starting_structure": "a calculated one from the Alexandria database"}, "ground_state": {"method": "r²SCAN+U", "program": "our DFT code", "energy_above_hull_meV_per_atom": 81, "magnetic_order": "antiferromagnetic"}, "notes_on_the_results": {"notes": ["The highest energy at which Ba 5p holds most of the states is −12.04 eV, and the next band begins 5.90 eV above that."]}, "run_times": {"this_property": ["Our DFT code, r²SCAN+U single point with density of states, 2 runs (24 atoms, 60 k-points, 616-point k-mesh for the density of states, spin-polarised): 1.7 to 1.9 min each on 16 vCPUs (AMD EPYC).", "Of these, the runs added for the analysis of the shells (methods run: r²SCAN+U) used 27 vCPU-minutes.", "Of these, the runs added for the analysis of the band edges (methods run: r²SCAN+U) used 30 vCPU-minutes.", "A calculation may also rest on runs that weren't added for it."]}}